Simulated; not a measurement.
{"formula": "Mn2O(BO3)", "space_group": "P2_1/c", "property": "magnetic ground state among collinear orders", "method": {"name": "r²SCAN+U (U = 1.7 eV on Mn)", "program": "dft", "known_error": "On oxides and halides with a U in our tests, it told rightly whether a magnet has a net moment or is an antiferromagnet in 158 of 184, missed measured ordered moments by 0.3 μB on average, and gave an order to 10 of 11 that really have none. Its competing phases and elements may have used any of our builds. Put on one zero, their energies agreed within 0.13 meV per atom in nine of ten, but about one magnetic run in fifty ended in another state."}, "notes": ["The moments are spins alone, and a site's is that within a sphere whose radius is about 0.4 of its atom's shortest bond.", "A label such as Mn1 counts that element's sites, in the structure's order.", "In our tests on oxides, the gap in r²SCAN with a U missed measured ones by 0.5 eV on average, and was about as often too wide as too narrow.", "With a U, an order of the d orbitals can distort a crystal far more than it really does."], "caution": "Some of these results are doubtful; see the notes after them.", "structure": {"cell": {"a": 3.263, "b": 9.521, "c": 9.801, "beta": 108.5}, "sites": [["Mn", "4e", 0.1042, 0.0975, 0.3258], ["Mn", "4e", 0.2798, 0.616, 0.5601], ["B", "4e", 0.4401, 0.1714, 0.6355], ["O", "4e", 0.1048, 0.5115, 0.3869], ["O", "4e", 0.3549, 0.0323, 0.6288], ["O", "4e", 0.3669, 0.2459, 0.5083], ["O", "4e", 0.4078, 0.739, 0.7324]], "relaxed_in": "r²SCAN+U (U = 1.7 eV on Mn)", "starting_structure": "a guess, made by putting other elements into another crystal's structure, and relaxing or resizing it with learned potentials"}, "values": {"magnetic_order": "antiferromagnetic", "kind_of_order_is_decided_in_this_method": true, "net_moment_μB_per_formula_unit": 0.0, "site_moments_μB": {"Mn1": [4.16, -4.16], "Mn2": [3.38, -3.38], "O1": [0.04, -0.04], "O2": [0.03, -0.03], "O3": [0.03, -0.03]}, "list_of_orders_from_another_structure_or_filling": [{"order": "the ground state's order (spins opposed in all of the Mn2–Mn2 pairs at 3.01 Å, none of the Mn1–Mn1 pairs at 3.26 Å and none of the Mn1–Mn2 pairs at 3.33 Å)", "energy_meV_per_magnetic_atom": -12.2}, {"order": "spins opposed in all of the Mn2–Mn2 pairs at 3.01 Å, none of the Mn1–Mn1 pairs at 3.26 Å and half of the Mn1–Mn2 pairs at 3.33 Å", "energy_meV_per_magnetic_atom": -5.3}, {"order": "spins opposed in all of the Mn2–Mn2 pairs at 3.01 Å, none of the Mn1–Mn1 pairs at 3.26 Å and all of the Mn1–Mn2 pairs at 3.33 Å", "energy_meV_per_magnetic_atom": -2.7}, {"order": "parallel spins", "energy_meV_per_magnetic_atom": 0}]}, "measured": ["The measured magnetic order is antiferromagnetic, down to 1.8 K, by magnetisation and heat capacity, on a single crystal (Kazak et al., arXiv:1504.05870, 2015).", "A real order can be non-collinear, or repeat over a longer distance than any of the few arrangements that are calculated."], "ground_state": {"method": "r²SCAN+U", "program": "dft", "energy_above_hull_meV_per_atom": 0}, "notes_on_the_results": {"notes": ["By their coarse meshes of k-points, the list's energies can be several meV off.", "The runs in the list of orders had another structure, spin state or filling of the orbitals than the ground state, so their energies don't measure the coupling of its spins.", "The crystal's relaxation began in space group Pnma with 28 atoms in the primitive cell, and didn't keep that symmetry.", "Spins are opposed in all of the Mn2–Mn2 pairs at 2.87 Å and in all at 3.07 Å. The spins form (010) layers 2.0 to 2.7 Å apart, two up and two down.", "This is the lowest state found from 54 collinear starts. The list's distances and energies, per Mn, are from rougher runs with fewer k-points, on the structure to which parallel spins first relaxed. With the two compared states relaxed and with the full k-points, this state lies 12.9 meV per Mn below parallel spins. The list leaves out further states, from −1.8 up.", "Parallel spins gain 34 meV per Mn by a distortion that changes the crystal's symmetry, to which an opposed order led, and the comparison allows for that.", "The electrons with a U may settle in several states, and this is the lowest that a search found in this cell. The orbitals with a U have less symmetry than the starting structure, and the atoms were free to follow."]}}